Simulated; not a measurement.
{"formula": "InP", "space_group": "P4_2/mnm", "property": "effective masses", "method": {"name": "r²SCAN+rVV10 without spin–orbit coupling or phonons, as the bare bands' conductivity masses, averaged over each edge's carriers at 300 K", "program": "The DFT code and BoltzTraP2 26.3.1", "known_error": "In our tests against HSE06 with spin–orbit coupling, r²SCAN's mean masses were 8% off for the electrons of 12 semiconductors and 13% off for the holes of nine, which were mostly too light."}, "notes": ["A carrier's mass is the harmonic mean over directions.", "The distance to the next band is the least at one k-point, among the states within 0.1 eV of the edge.", "Spin–orbit coupling on its heavy atoms can change the masses markedly.", "Spin–orbit coupling splits a degenerate valence top, and can make the holes' density-of-states mass lighter.", "The remaining notes are on the crystal's structure and ground state.", "The gap in r²SCAN+rVV10 is typically 20 to 30% too narrow, by our tests."], "values": {"electron_mass_mₑ": 0.099, "electron_masses_by_direction_mₑ": {"in the ab plane": 0.1, "along c": 0.091}, "electron_density_of_states_mass_mₑ": 0.093, "effective_density_of_conduction_states_at_300_K_per_cm3": 7.1e+17, "conduction_bottom_at": "Γ", "distance_to_the_next_conduction_band_eV": 0.55, "hole_mass_mₑ": 0.7, "hole_masses_by_direction_mₑ": {"in the ab plane": 0.62, "along c": 0.98}, "hole_density_of_states_mass_mₑ": 1.4, "effective_density_of_valence_states_at_300_K_per_cm3": 4.3e+19, "valence_top_at": "Γ", "distance_to_the_next_valence_band_eV": 0.0}, "measured": ["Measured on InP (F-43m): electron mass 0.077 m_e (conductivity).", "Measured on InP (zincblende, F-43m): electron mass 0.077 m_e (300 K).", "Measured on InP (phase not stated): electron mass 0.077 m_e (single crystal, 77 K, n-type, band-edge mass extrapolated to zero field, infrared cyclotron resonance).", "Measured on InP (zincblende, F-43m): electron mass 0.08 m_e (298 K).", "Measured on InP (F-43m): electron mass 0.079 m_e.", "Measured on InP (F-43m): electron mass 0.079 m_e (interband magnetooptic transitions).", "Measured on InP (F-43m): electron mass 0.075 m_e (300 K).", "Measured on InP (F-43m): electron mass 0.078 m_e (298 K).", "Measured on InP (F-43m): hole mass 0.56 m_e (300 K).", "Measured on InP (F-43m): hole mass 0.4 m_e (298 K).", "Measured on InP (F-43m): hole mass 0.6 m_e (298 K, density-of-states).", "Measured on InP (F-43m): hole mass 0.6 m_e (300 K).", "Measured on InP (F-43m): hole mass 0.64 m_e (density-of-states)."], "structure": {"cell": {"a": 7.168, "c": 4.18}, "sites": [["In", "4f", 0.1779, 0.1779, 0], ["P", "4g", 0.182, 0.818, 0]], "relaxed_in": "r²SCAN+rVV10", "starting_structure": "a calculated one from the Alexandria database"}, "ground_state": {"method": "r²SCAN+rVV10", "program": "dft", "energy_above_hull_meV_per_atom": 79, "magnetic_order": "none"}, "notes_on_the_results": {"notes": ["Two bands meet at the valence top.", "The remaining notes are on the crystal's structure and ground state.", "The crystal lies 79 meV per atom above another structure of this formula, a measured one (COD 9008852) in space group F-43m."]}, "run_times": {"this_property": ["r²SCAN+rVV10 single point with band energies, 3 runs (8 atoms, 48 k-points): from 8 s (bands at 36 k-points) to 12 s (bands at 84 k-points) on 4 vCPUs (AMD EPYC), summing to 29 s.", "r²SCAN+rVV10 single point with band energies, 4 runs (8 atoms, 48 k-points): from 6 s (bands at 109 k-points) to 11 s (bands at 320 k-points) on 16 vCPUs (AMD EPYC), summing to 36 s.", "BoltzTraP2, band interpolation and Boltzmann transport (8 atoms, 6 bands, 306 irreducible k-points): 11 s on 4 vCPUs (AMD EPYC).", "Together these used 12 vCPU-minutes."]}}